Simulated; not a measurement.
{"formula": "BaAg2SnSeS3", "space_group": "P1", "property": "point defect", "of": {"defect": "Ba vacancy"}, "method": {"name": "r²SCAN+rVV10 supercell at one k-point, searched from several starting structures in PBEsol, corrected for its size, and set against HSE06's band edges", "program": "VASP 6.6.1, with our DFT code for the band edges and the permittivity, and pydefect 0.10.1 for the correction"}, "notes": ["Charges from +2 to −2 were calculated, in a supercell of 48 atoms whose images lie 10.9 Å apart. There, at one mean-value k-point, away from Γ, VASP relaxed 35 defect structures with PBEsol, and then, with r²SCAN+rVV10, the best at each charge that the defect held. A relaxation stops, often at its first step in the second functional, once it is predicted to gain under 4 meV more in the first or 8 meV in the second, and that gain is counted. One that runs out of steps may have up to 50 meV left. The size correction (after Kumagai and Oba) uses a static permittivity of 10.1 to 14.6 by axis.", "At a charge of 0 or above, the vacancy's holes can bond the anions around it in many ways. So further starting structures brought those anions together, or moved one towards the empty site. The most promising new structures, if any, were also relaxed in r²SCAN+rVV10, and count where it finds them clearly lower. A still lower one isn't ruled out.", "The remaining notes are on the crystal's structure and ground state.", "r²SCAN+rVV10 puts Cu's and Ag's filled d levels too high, so such a compound's gap is typically 0.6 to 1.1 eV too narrow, and can close."], "values": {"host_band_gap_eV": 1.21, "stable_charges": [0, -1, -2], "transition_levels": [{"charges": "0/-1", "above_valence_band_eV": 0.04, "below_conduction_band_eV": 1.17, "kind": "shallow acceptor"}, {"charges": "-1/-2", "above_valence_band_eV": 0.17, "below_conduction_band_eV": 1.04, "kind": "shallow acceptor"}], "formation_energy_with_fermi_level_at_valence_band_top_eV": {"0": 0.97, "-1": 1.02, "-2": 1.19}, "formation_energy_with_fermi_level_in_mid_gap_eV": -0.02, "growth_for_these_energies": {"favours_the_defect": "most", "chemical_potentials_from_elements_at_0_K_eV": {"Ba": -5.15}, "in_equilibrium_with": ["solid BaAg₂SnSe₄ from the Materials Project", "solid AgSe₂ (structure by analogy)", "solid SnSe₂ from the Materials Project", "solid Ag₈SnSe₆ from the Materials Project"]}, "opposite_growth": {"chemical_potentials_from_elements_at_0_K_eV": {"Ba": -4.5}, "in_equilibrium_with": ["elemental Ag", "solid BaAg₂SnS₄ from the Materials Project", "solid BaAg₂SnSe₄ from the Materials Project", "solid Ba₂SnSe₂S₂ (structure by analogy)"], "adds_to_formation_energy_eV": 0.66}}, "structure": {"cell": {"a": 6.4, "b": 6.44, "c": 6.487, "alpha": 115.2, "beta": 111.86, "gamma": 101.19}, "sites": [["Ag", "1a", 0, 0, 0], ["Ag", "1a", 0.3861, 0.356, 1.0005], ["Ba", "1a", 0.7019, 0.1931, 0.512], ["Sn", "1a", 0.1956, 0.6853, 0.4907], ["Se", "1a", 0.2312, 0.7214, 0.9069], ["S", "1a", 0.1741, 0.0612, 0.5101], ["S", "1a", 0.5612, 0.6531, 0.4849], ["S", "1a", 0.8306, 0.3162, 0.105]], "relaxed_in": "r²SCAN+rVV10", "starting_structure": "a calculated one from the Open Quantum Materials Database"}, "ground_state": {"method": "r²SCAN+rVV10", "program": "our DFT code", "energy_above_hull_meV_per_atom": 4, "magnetic_order": "none"}, "notes_on_the_results": {"notes": ["Aligned by the mean electrostatic potential, HSE06's valence-band top lies 0.37 eV below r²SCAN+rVV10's, and its conduction-band bottom 0.21 eV above r²SCAN+rVV10's, whose gap is 0.62 eV with the supercell's settings. These values leave out spin–orbit coupling, which hardly changes the ground state's gap. Unless it is said below, a deep level stays put while those edges move, so its depth changes by that edge's shift.", "The level (0/−1) is shallow: no deeper state of its hole was found by a search that began in PBEsol, and a hydrogen-like model with a calculated band mass of 0.44 free-electron masses binds it by roughly 0.042 eV. The level (−1/−2) is shallow: no deeper state of its hole was found by a search that began in PBEsol, and a hydrogen-like model with a calculated band mass of 0.44 free-electron masses binds it by roughly 0.17 eV.", "At a charge of −2, its 6 nearest S (at first 3.30 to 3.38 Å away) move about 0.1 Å outwards, its 2 nearest Se (at first 3.35 Å away) move about 0.05 Å inwards, and its 4 nearest Ag (at first 3.87 to 4.00 Å away) move by 0.2 to 0.4 Å inwards.", "These energies put the crystal 4 meV per atom above its competing phases of other formulas, which is within the functional's error, so it is taken as level with them, which narrows the chemical potentials' range or fixes them.", "With the Fermi level less than 0.62 eV below the conduction-band bottom its energy is below zero, so it would form until it had pushed the Fermi level back."], "on_the_method": {"known_error": "This sort of defect wasn't checked systematically, but donors' levels deeper than 0.1 eV were 0.4 eV from measured ones on average, and anion vacancies' 0.6 eV; formation energies were 0.5 eV off for Schottky and Frenkel pairs, nearly all in halides, and a like calculation of neutral oxygen vacancies was 0.8 eV off."}}, "run_times": {"this_property": ["Our DFT code, r²SCAN single point (8 atoms, 4×4×4 k-mesh): 13 s on 4 vCPUs (AMD EPYC).", "Our DFT code, r²SCAN single point (8 atoms, 6×6×6 k-mesh): 13 s on 16 vCPUs (AMD EPYC).", "Our DFT code, r²SCAN single point with band energies (8 atoms, 5×5×5 k-mesh, bands at 373 k-points): 24 s on 16 vCPUs (AMD EPYC).", "Our DFT code, r²SCAN single point with band energies, 2 runs (8 atoms, 5×5×5 k-mesh): 21 s (bands at 15 k-points) and 25 s (bands at 30 k-points) on 4 vCPUs (AMD EPYC).", "Our DFT code, HSE06 single point with band energies (8 atoms, 100 k-points, bands at 2 k-points): 5.1 min on 16 vCPUs (AMD EPYC).", "Our DFT code, r²SCAN single point with band energies (8 atoms, 5×5×5 k-mesh, bands at 4 k-points): 26 s on 4 vCPUs (AMD EPYC).", "Our DFT code, r²SCAN DFPT Γ-point phonons, permittivity and Born charges with their ground state (8 atoms, 5×5×5 k-mesh, further k-points of its own for the field's response): 73 s on 16 vCPUs (AMD EPYC).", "pydefect, finite-size charge corrections, 12 runs: 2 to 3 s each on 4 vCPUs (AMD EPYC), summing to 28 s.", "Its runs, timed or not, include those on the perfect crystal, and any on an element, but not those behind its hull of competing phases."]}}